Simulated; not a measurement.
{"formula": "Ca5NbN4F2", "space_group": "Amm2", "property": "phonon spectrum", "method": {"name": "harmonic phonons by finite displacements in r²SCAN", "program": "Our DFT code for the forces and phonopy 4.13 for the interpolation, with our own scripts for the force constants and sums", "known_error": "In our tests of r²SCAN, 11 of 136 crystals with a measured structure had an imaginary mode, and in 7 crystals whose lowest mode was at 20i to 73i cm⁻¹, VASP's lay within 9 cm⁻¹ of it."}, "notes": ["The force constants are from frozen waves at 6 distinct wavevectors, on a superlattice that is at least 11 Å across. The softest waves were calculated again with more k-points.", "The zone's boundary is listed only where a wave doubles the cell.", "The dispersion's lines are in the reciprocal axes of the conventional cell, and run from Γ up to the wave that doubles the primitive cell. A point with * is interpolated, which is least sure for the lowest branches, and can make a real mode imaginary. Without the LO–TO splitting, its longitudinal modes may be too low at ζ = 0, and any interpolated point is less sure.", "A negative frequency is an imaginary one.", "Wavevectors q are in the reciprocal axes of the conventional cell. After ≡ comes the shortest equivalent one.", "The remaining notes are on the crystal's structure and ground state.", "r²SCAN can choose the wrong magnetic order, or give one to a crystal that really has none."], "caution": "Some of these results are doubtful; see the notes after them.", "structure": {"cell": {"a": 6.941, "b": 9.635, "c": 5.79}, "sites": [["Ca", "2a", 0, 0, 0], ["Ca", "8f", 0.2705, 0.1763, 0.4987], ["Nb", "2b", 0.5, 0, 0.0091], ["N", "4c", 0.2756, 0, 0.2111], ["N", "4e", 0.5, 0.1673, 0.8123], ["F", "4d", 0, 0.2225, 0.8185]], "relaxed_in": "r²SCAN", "starting_structure": "a calculated one from the Alexandria database"}, "values": {"has_imaginary_modes": true, "most_imaginary_frequency_cm-1": -57, "most_imaginary_at": "q = (1/2, 0, 1) ≡ (1/2, 1, 0)", "highest_frequency_cm-1": 781, "optical_frequencies_at_gamma_cm-1": [99, 126, 134, 151, 167, 174, 187, 208, 219, 224, 229, 231, 236, 236, 241, 245, 249, 251, 256, 291, 296, 300, 361, 378, 382, 403, 405, 411, 503, 595, 618, 622, 767], "frequencies_at_zone_boundary_cm-1": {"q = (1/2, 0, 1) ≡ (1/2, 1, 0)": [-57, 94, 104, 113, 116, 116, 134, 141, 154, 160, 180, 182, 193, 225, 226, 228, 237, 245, 263, 270, 273, 273, 292, 293, 305, 307, 347, 387, 423, 446, 476, 488, 611, 657, 664, 781], "q = (0, 0, 1) ≡ (0, 1, 0)": [-41, 73, 99, 100, 101, 128, 129, 131, 144, 150, 155, 178, 186, 209, 229, 238, 248, 252, 253, 255, 276, 277, 283, 288, 325, 336, 355, 395, 423, 459, 470, 512, 615, 633, 660, 781], "q = (0, 1/2, 1/2)": [21, 95, 114, 120, 124, 126, 130, 152, 159, 173, 176, 180, 188, 207, 234, 237, 248, 250, 251, 260, 270, 271, 276, 311, 319, 322, 377, 387, 396, 426, 446, 521, 618, 618, 677, 779], "q = (1/2, 0, 0)": [51, 73, 83, 93, 116, 152, 158, 171, 195, 204, 205, 214, 218, 222, 224, 234, 234, 236, 252, 258, 260, 271, 273, 293, 295, 356, 381, 402, 405, 415, 432, 492, 595, 609, 700, 767], "q = (1/2, 1/2, 1/2)": [87, 106, 108, 128, 135, 137, 150, 161, 170, 173, 177, 188, 203, 206, 220, 220, 239, 253, 255, 261, 263, 270, 282, 285, 320, 343, 370, 388, 393, 444, 477, 489, 616, 641, 653, 773]}, "dispersion_cm-1": {"(ζ, 0, 0)": {"ζ = 0": [0, 0, 0, 99, 126, 134, 151, 167, 174, 187, 208, 219, 224, 229, 231, 236, 236, 241, 245, 249, 251, 256, 291, 296, 300, 361, 378, 382, 403, 405, 411, 503, 595, 618, 622, 767], "ζ = 1/24*": [-3, 7, 14, 100, 126, 135, 149, 168, 175, 187, 208, 218, 224, 229, 231, 236, 236, 241, 245, 249, 251, 256, 291, 296, 300, 361, 378, 382, 403, 405, 411, 502, 595, 616, 625, 768], "ζ = 1/4*": [29, 41, 69, 114, 117, 133, 141, 183, 188, 203, 207, 214, 221, 222, 225, 232, 234, 239, 248, 250, 258, 263, 289, 293, 296, 358, 379, 396, 405, 405, 422, 497, 595, 609, 663, 769], "ζ = 1/2": [51, 73, 83, 93, 116, 152, 158, 171, 195, 204, 205, 214, 218, 222, 224, 234, 234, 236, 252, 258, 260, 271, 273, 293, 295, 356, 381, 402, 405, 415, 432, 492, 595, 609, 700, 767]}, "(0, ζ, 0)": {"ζ = 0": [0, 0, 0, 99, 126, 134, 151, 167, 174, 187, 208, 219, 224, 229, 231, 236, 236, 241, 245, 249, 251, 256, 291, 296, 300, 361, 378, 382, 403, 405, 411, 503, 595, 618, 622, 767], "ζ = 1/2*": [53, 71, 89, 108, 116, 125, 127, 141, 158, 172, 177, 184, 195, 225, 234, 234, 243, 245, 254, 254, 267, 267, 291, 293, 318, 341, 357, 390, 416, 433, 444, 507, 618, 619, 635, 776], "ζ = 1": [-41, 73, 99, 100, 101, 128, 129, 131, 144, 150, 155, 178, 186, 209, 229, 238, 248, 252, 253, 255, 276, 277, 283, 288, 325, 336, 355, 395, 423, 459, 470, 512, 615, 633, 660, 781]}, "(0, 0, ζ)": {"ζ = 0": [0, 0, 0, 99, 126, 134, 151, 167, 174, 187, 208, 219, 224, 229, 231, 236, 236, 241, 245, 249, 251, 256, 291, 296, 300, 361, 378, 382, 403, 405, 411, 503, 595, 618, 622, 767], "ζ = 1/2*": [20, 66, 78, 127, 128, 139, 145, 159, 160, 167, 183, 185, 188, 203, 214, 242, 246, 251, 252, 253, 279, 280, 283, 302, 313, 322, 363, 400, 417, 422, 435, 519, 618, 633, 665, 778], "ζ = 1": [-41, 73, 99, 100, 101, 128, 129, 131, 144, 150, 155, 178, 186, 209, 229, 238, 248, 252, 253, 255, 276, 277, 283, 288, 325, 336, 355, 395, 423, 459, 470, 512, 615, 633, 660, 781]}}, "density_of_states": {"bin_width_cm-1": 40, "percent_of_modes": [1, 3, 7, 12, 11, 12, 15, 8, 4, 4, 6, 3, 3, 0, 0, 5, 3, 0, 0, 3], "percent_imaginary": 0.4}, "mean_frequency_cm-1": null, "zero_point_energy_meV_per_atom": null, "vibrational_entropy_J_per_K_mol_atoms": null, "isochoric_heat_capacity_J_per_K_mol_atoms": null}, "ground_state": {"method": "r²SCAN", "program": "our DFT code", "energy_above_hull_meV_per_atom": 85, "magnetic_order": "ferromagnetic", "kind_of_order_is_decided_in_this_method": false}, "notes_on_the_results": {"notes": ["With so small a gap the electrons are smeared by 0.15 eV, as a metal's are, which can put some of them across it.", "The band gap in r²SCAN is too small for Born charges, so the LO–TO splitting is left out near Γ, and the top of each band of modes may be too low. So may the highest frequency, and any gap between the bands may be too wide or not be real.", "There are imaginary modes at 2 of the 6 wavevectors that were calculated. The lowest calculated mode is 57i cm⁻¹ at q = (1/2, 0, 1) ≡ (1/2, 1, 0). It has 64% of its kinetic energy on Ca, 25% on N and 11% on F. N moves furthest. So the crystal would distort at 0 K, unless zero-point motion prevents it. Heat can make such a structure stable, which harmonic phonons can't show.", "The sums over the modes don't count as values, since they need every mode to be real. With every imaginary mode, which is 0.4% of all, taken as a real one of the same size, the sums over the zone give a mean frequency of 291 cm⁻¹, a zero-point energy of 54.1 meV per atom, and at 298 K an entropy of 23.3 and a heat capacity of 20.7 J/(K·mol of atoms). The lowest gap in the spectrum runs from 521 to 595 cm⁻¹.", "The forces are those of its calculated ferromagnetic order at 0 K.", "The remaining notes are on the crystal's structure and ground state.", "The magnetic order is undecided, since a rougher run with opposed spins, which are slight within the atomic spheres, ended near or below parallel spins and wasn't followed up.", "In r²SCAN, a gap as narrow as this crystal's is often half the real one, or less."]}, "run_times": {"this_property": ["Our DFT code, r²SCAN single point, 136 runs (spin-polarised): from 23 s (12 atoms, 384 k-points) to 4.7 min (24 atoms, 512 k-points) on 16 vCPUs, summing to 4.1 h.", "phonopy, phonon spectrum and thermal properties from given force constants (12 atoms): 2 s on 4 vCPUs (Intel Xeon).", "phonopy, phonon density of states from given force constants (12 atoms): 1 s on 4 vCPUs (Intel Xeon).", "phonopy, phonon dispersion from given force constants (12 atoms): 2 s on 4 vCPUs (Intel Xeon).", "Together these used 66 vCPU-hours."]}}